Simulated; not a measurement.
{"formula": "YNiGe3", "space_group": "Cmmm", "property": "the elastic constants, and the bulk, shear and Young's moduli, in HSE06+D3", "method": {"name": "small strains in HSE06, starting from the crystal as relaxed in HSE06+D3", "program": "dft", "run_in": "HSE06+D3", "as_run": ["The DFT code strained the relaxed crystal in HSE06+D3. Its stresses are corrected for a coarse k-mesh by runs of r²SCAN+rVV10. r²SCAN+rVV10 has next to no gap there, so a second coarse mesh checks that correction."], "in_general": "The crystal is relaxed in HSE06, with D3 dispersion if its ground state is in HSE06+D3 or has layers, chains or molecules, and strained slightly along each independent direction, in its magnetic order. Each cell's atoms are relaxed on a coarse k-mesh, and r²SCAN's change of stress on a fine one corrects for that, except in magnetic, correlated or nearly gapless insulators. The moduli are Hill's means at 0 K. The DFT code relaxes the crystal and each strained cell's atoms, and gives the stresses. Our own scripts combine them and fit the constants.", "caveats": ["Those differ slightly, which adds to the error of any difference between the runs, and can by itself fail a check."]}, "notes": ["The DFT code strained the relaxed crystal in HSE06+D3. Its stresses are corrected for a coarse k-mesh by runs of r²SCAN+rVV10. r²SCAN+rVV10 has next to no gap there, so a second coarse mesh checks that correction."], "caution": "Some of these results are doubtful; see the notes after them.", "structure": {"cell": {"a": 3.989, "b": 21.278, "c": 3.996}, "sites": [["Y", "4i", 0, 0.1685, 0], ["Ni", "4j", 0, 0.3894, 0.5], ["Ge", "4i", 0, 0.443, 0], ["Ge", "4j", 0, 0.0569, 0.5], ["Ge", "4j", 0, 0.2835, 0.5]], "relaxed_in": "HSE06+D3", "starting_structure": "a calculated one from the Materials Project"}, "values": {"bulk_modulus_in_HSE06+D3_in_GPa": 122, "shear_modulus_in_HSE06+D3_in_GPa": 82, "Young's_modulus_in_HSE06+D3_in_GPa": 200}, "notes_on_the_results": {"notes": ["Elastic constants in GPa (atoms relaxed under strains of about 2%, x along a and y in the plane of a and b): C₁₁ = 234, C₁₂ = 74.8, C₁₃ = 50.5, C₂₂ = 303, C₂₃ = 59.2, C₃₃ = 210, C₄₄ = 60.9, C₅₅ = 80.1, C₆₆ = 86.8.", "A polycrystal, by Hill's mean: bulk modulus 122 GPa, shear modulus 81.6 GPa, Young's modulus 200 GPa, Poisson's ratio 0.23.", "A strain moves atoms by up to 0.11 Å, so a constant may depend on the strain's size.", "With 100 k-points on the coarse mesh in place of 72, the bulk and shear moduli are 122 and 80.6 GPa, and single strains' stiffnesses move by up to 4%.", "Held at HSE06+D3's lattice and not its own, and with its atoms relaxed, r²SCAN+rVV10 gives a bulk modulus of 133 GPa and a shear modulus of 80.6 GPa."], "on_the_method": {"caveats": ["With 100 k-points on the coarse mesh in place of 72, the bulk and shear moduli are 122 and 80.6 GPa, and single strains' stiffnesses move by up to 4%."]}}, "run_times": {"this_calculation": ["r²SCAN+rVV10 relaxation in a fixed cell for the elastic constants, 7 runs (10 atoms, 15×15×15 k-mesh): from 2.7 min (4 steps) to 11 min (8 steps) on 16 vCPUs, summing to 41 min.", "HSE06+D3 relaxation in a fixed cell for the elastic constants, 6 runs (10 atoms, 72 k-points): from 4.1 min (4 steps) to 13 min (7 steps) on 16 vCPUs, summing to 46 min.", "r²SCAN+rVV10 single point for the elastic constants, 12 runs (10 atoms): from 9 s (72 k-points) to 11 s (100 k-points) on 4 vCPUs (AMD EPYC), summing to 2.1 min.", "r²SCAN+rVV10 single point for the elastic constants, 6 runs (10 atoms, 15×15×15 k-mesh): 51 to 92 s each on 16 vCPUs, summing to 7.0 min.", "HSE06+D3 single point for the elastic constants, 6 runs (10 atoms, 100 k-points): 77 s to 4.9 min each on 16 vCPUs, summing to 16 min.", "Together these used 29 vCPU-hours."]}}